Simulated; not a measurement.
{"formula": "Na2Mo2O5(SeO3)2", "space_group": "C2/c", "property": "large polarons", "method": {"name": "r²SCAN, by Fröhlich's model and Feynman's solution of it, from the band masses, the Born charges and the vibrations at Γ", "program": "dft", "known_error": "In our tests on six simple semiconductors and halides, the electrons' coupling lay within 20% of the value that follows from measurements in five (listed by Devreese, arXiv:cond-mat/0004497) and was half of it in CuCl (whose measured phonon we took from memory), and holes, edges of d or f bands and compounds of Pb, Bi or Po weren't tested."}, "notes": ["Spin–orbit coupling is left out. Where an edge is made of the levels of Se, other than s levels, it can change that carrier's mass severalfold, and the other values change with the mass.", "Masses are in electron masses, at the polar phonons' energy from each band edge, and α is the Fröhlich coupling. The model leaves out short-range forces, which can trap a carrier whatever its α.", "Here k is in the reciprocal vectors of the cell that is given.", "The remaining notes are on the crystal's structure and ground state.", "The gap in r²SCAN is typically 20 to 30% too narrow, by our tests."], "caution": "Some of these results are doubtful; see the notes after them.", "values": {"electron_frohlich_coupling": null, "electron_polaron_binding_meV": null, "electron_polaron_mass_m_e": null, "hole_frohlich_coupling": null, "hole_polaron_binding_meV": null, "hole_polaron_mass_m_e": null, "mean_longitudinal_polar_phonon_meV": null}, "structure": {"cell": {"a": 16.55, "b": 6.474, "c": 9.413, "beta": 114.66}, "sites": [["Na", "4c", 0.25, 0.25, 0], ["Na", "4e", 0, 0.7416, 0.25], ["Mo", "8f", 0.1019, 0.2189, 0.2245], ["Se", "8f", 0.1675, 0.2545, 0.6107], ["O", "4e", 0, 0.1202, 0.25], ["O", "8f", 0.0566, 0.2631, 0.0279], ["O", "8f", 0.1072, 0.4602, 0.306], ["O", "8f", 0.1222, 0.1062, 0.7077], ["O", "8f", 0.1776, 0.0969, 0.4763], ["O", "8f", 0.2263, 0.2403, 0.2363]], "relaxed_in": "r²SCAN", "starting_structure": "a calculated one from the Materials Project"}, "ground_state": {"method": "r²SCAN", "program": "dft", "energy_above_hull_meV_per_atom": 0, "magnetic_order": "none"}, "notes_on_the_results": {"notes": ["A polar vibration is so soft that the coupling depends on small errors in the forces. The lowest polar one lies at 24 cm⁻¹, and its kinetic energy is 86% Na. Adding (2.5 meV)² to the square of each vibration's energy changes the coupling by more than our limit of 8%.", "ε∞ is 3.75 and ε₀ is too large to be sure of, and 1/ε∞ − 1/ε₀, as a mean over directions, is 0.220. The longitudinal polar modes that screen most lie between 5 and 115 meV. One mean stands for them only roughly. Of all this, only ε∞ counts as a value.", "Electrons, at a point near k = (0, 0.42, 0): the conductivity mass is 6.9, and α uses ⟨√m⟩² = 11. Summed over the polar modes, α is 15.10, and with a mean phonon of 40 meV the length √(ħ/2mω) is 3.0 Å. The polaron is bound by 1090 meV, and its mass is 9800. With the band's anisotropy, the coupling is taken to add to the polaron's mass as α = 17.09 would in a round band. By direction and band, the masses run from about 5.2 to 26 or more, so one mass stands for them only roughly. The polaron's binding and mass are unsure, since so strongly coupled a carrier may well trap itself and hop, which a large polaron's model doesn't describe. None of these numbers for the electrons counts as a value, since they rest on that soft vibration, and since in r²SCAN another valley at a point near k = (0.33, 0, −0.2), or a flat stretch of the band, lies within 0.05 eV of their edge, and the model leaves that out.", "Holes, at Γ: the conductivity mass is 2.9, and α uses ⟨√m⟩² = 4.1. Summed over the polar modes, α is 9.53, and with a mean phonon of 40 meV the length √(ħ/2mω) is 4.8 Å. The polaron is bound by 503 meV, and its mass is 930. With the band's anisotropy, the coupling is taken to add to the polaron's mass as α = 12.29 would in a round band. By direction and band, the masses run from about 1.3 to 22 or more, so one mass stands for them only roughly. The polaron's binding and mass are unsure, since so strongly coupled a carrier may well trap itself and hop, which a large polaron's model doesn't describe. None of these numbers for the holes counts as a value, since they rest on that soft vibration.", "The lowest vibration at Γ, at 24 cm⁻¹, is too near zero to tell whether the crystal would distort."]}, "run_times": {"this_property": ["r²SCAN DFPT Γ-point phonons, permittivity and Born charges with their ground state (34 atoms, 36 k-points, further k-points of its own for the field's response): 83 s on 16 vCPUs (AMD EPYC).", "r²SCAN single point with band energies, 5 runs (34 atoms, 24 k-points): from 12 s (bands at 10 k-points) to 90 s (bands at 197 k-points) on 16 vCPUs (Intel Xeon), summing to 3.2 min.", "r²SCAN single point with band energies (34 atoms, 24 k-points, bands at 1 k-point): 29 s on 4 vCPUs (Intel Xeon).", "Together these used 75 vCPU-minutes."]}}